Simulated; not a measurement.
{"series": "added F, on bare Au(111)", "what_changes": "the coverage", "about": "These values are gathered from the members' own records, and the series may have further members that aren't given here. A pair of members is compared in the methods that have both. The methods disagree on it if two put it in opposite orders, each by more than any stated margin, and it's otherwise too close to tell if one is within that margin. Signs are counted likewise. A percentage is null where the mean size is within the margin. Agreement between methods doesn't show that they're right.", "quantities": [{"quantity": "the mean energy of 1/2 F₂(g) → F(surface), in eV", "methods_and_checks": ["r²SCAN+rVV10, on the lowest structures that a search on learned potentials and DFT's relaxations found. A mean or a change counts from the starting surface. RPBE and rev-vdW-DF2 are single points on the r²SCAN+rVV10 structures and lattice, and of those only rev-vdW-DF2 has dispersion. The cell keeps the untreated lattice, so a modified layer can be strained. Energies have no zero-point, thermal or spin–orbit terms, and none is a barrier. Against measurements, r²SCAN+rVV10 overbound atoms on metals by a mean 12% of their bonds (28% for halogens), where RPBE erred by 5%, and its shifts of levels were off by 38%. Both missed our marks."], "members": [{"member": "1.1 per nm², or 1/12 for each (1×1) cell of the unreconstructed face", "note": "The added atoms lie on the surface, and break none of its back bonds.", "r²SCAN+rVV10": -2.04, "RPBE": -1.37, "rev-vdW-DF2": -1.75}, {"member": "3.4 per nm², or 1/4 for each (1×1) cell of the unreconstructed face", "note": "The added atoms lie on the surface, and break none of its back bonds.", "r²SCAN+rVV10": -1.98, "RPBE": -1.31, "rev-vdW-DF2": -1.69}, {"member": "4.6 per nm², or 1/3 for each (1×1) cell of the unreconstructed face", "note": "The added atoms lie on the surface, and break none of its back bonds.", "r²SCAN+rVV10": -1.96, "RPBE": -1.29, "rev-vdW-DF2": -1.67}, {"member": "6.9 per nm², or 1/2 for each (1×1) cell of the unreconstructed face", "note": "Back bonds broken in the cell: 8. Added atoms that lie beneath a neighbour: 0. Atoms other than H, N, O, S and halogens that lie over 1.2 Å from the starting places that they best match: 1 Au (up to 5.0 Å; 1 lifted by over 1.5 Å, and at most 2.3). New bonds among the surface's own atoms: 1 Au–Au.", "r²SCAN+rVV10": -1.86, "RPBE": -1.37, "rev-vdW-DF2": -1.65}, {"member": "10.3 per nm², or 3/4 for each (1×1) cell of the unreconstructed face", "note": "Back bonds broken in the cell: 11. Added atoms that lie beneath a neighbour: 0. Atoms other than H, N, O, S and halogens that lie over 1.2 Å from the starting places that they best match: 2 Au (up to 2.4 Å; 2 lifted by over 1.5 Å, and at most 2.1).", "r²SCAN+rVV10": -1.82, "RPBE": -1.33, "rev-vdW-DF2": -1.6}, {"member": "13.7 per nm², or 1 for each (1×1) cell of the unreconstructed face", "note": "Back bonds broken in the cell: 19. Added atoms that lie beneath a neighbour: 1. Atoms other than H, N, O, S and halogens that lie over 1.2 Å from the starting places that they best match: 3 Au (up to 2.3 Å; 3 lifted by over 1.5 Å, and at most 2.2). DFT also reached a lower structure, which doesn't count, as AuF₄ had come off it. The lowest that doesn't count lies 0.08 eV a cell below this one (under 1% of the first reaction's size).", "r²SCAN+rVV10": -1.78, "RPBE": -1.3, "rev-vdW-DF2": -1.57}, {"member": "20.6 per nm², or 3/2 for each (1×1) cell of the unreconstructed face", "note": "Back bonds broken in the cell: 32. Added atoms that lie beneath a neighbour: 8. Atoms other than H, N, O, S and halogens that lie over 1.2 Å from the starting places that they best match: 5 Au (up to 4.5 Å; 4 lifted by over 1.5 Å, and at most 3.3).", "r²SCAN+rVV10": -1.71, "RPBE": -1.32, "rev-vdW-DF2": -1.53}, {"member": "27.5 per nm², or 2 for each (1×1) cell of the unreconstructed face", "note": "Back bonds broken in the cell: 52. Added atoms that lie beneath a neighbour: 12. Atoms other than H, N, O, S and halogens that lie over 1.2 Å from the starting places that they best match: 8 Au (up to 3.9 Å; 6 lifted by over 1.5 Å, and at most 3.9). With so many moved, another matching of the atoms could give far fewer broken and new bonds. New bonds among the surface's own atoms: 4 Au–Au.", "r²SCAN+rVV10": -1.69, "RPBE": -1.29, "rev-vdW-DF2": -1.51}], "agreement": {"margin": 0.03, "all methods": {"on_each_member's_sign": {"agree": 8, "disagree": 0}, "on_each_pair's_order": {"agree": 11, "disagree": 3, "too_close_to_tell": 14}}, "RPBE against r²SCAN+rVV10": {"on_each_member's_sign": {"agree": 8, "disagree": 0}, "on_each_pair's_order": {"agree": 11, "disagree": 3, "too_close_to_tell": 14}, "mean_difference": 0.532, "mean_absolute_difference_as_percent_of_the_mean_size": 28.7, "mean_absolute_difference_in_changes_between_members_as_percent_of_their_mean_size": 88.6}, "rev-vdW-DF2 against r²SCAN+rVV10": {"on_each_member's_sign": {"agree": 8, "disagree": 0}, "on_each_pair's_order": {"agree": 24, "disagree": 0, "too_close_to_tell": 4}, "mean_difference": 0.234, "mean_absolute_difference_as_percent_of_the_mean_size": 12.6, "mean_absolute_difference_in_changes_between_members_as_percent_of_their_mean_size": 35.8}}}, {"quantity": "the change of the work function, in eV", "methods_and_checks": [{"for": ["1.1 per nm², or 1/12 for each (1×1) cell of the unreconstructed face", "3.4 per nm², or 1/4 for each (1×1) cell of the unreconstructed face", "4.6 per nm², or 1/3 for each (1×1) cell of the unreconstructed face"], "about": "r²SCAN+rVV10, on the lowest structures that a search on learned potentials and DFT's relaxations found. A mean or a change counts from the starting surface. RPBE and rev-vdW-DF2 are single points on the r²SCAN+rVV10 structures and lattice, and of those only rev-vdW-DF2 has dispersion. The cell keeps the untreated lattice, so a modified layer can be strained. Energies have no zero-point, thermal or spin–orbit terms, and none is a barrier. Against measurements, r²SCAN+rVV10 overbound atoms on metals by a mean 12% of their bonds (28% for halogens), where RPBE erred by 5%, and its shifts of levels were off by 38%. Both missed our marks."}, {"for": ["6.9 per nm², or 1/2 for each (1×1) cell of the unreconstructed face", "10.3 per nm², or 3/4 for each (1×1) cell of the unreconstructed face", "13.7 per nm², or 1 for each (1×1) cell of the unreconstructed face", "20.6 per nm², or 3/2 for each (1×1) cell of the unreconstructed face", "27.5 per nm², or 2 for each (1×1) cell of the unreconstructed face"], "about": "r²SCAN+rVV10, on the lowest structures that a search on learned potentials and DFT's relaxations found. A mean or a change counts from the starting surface. RPBE and rev-vdW-DF2 are single points on the r²SCAN+rVV10 structures and lattice, and of those only rev-vdW-DF2 has dispersion. The cell keeps the untreated lattice, so a modified layer can be strained. Energies have no zero-point, thermal or spin–orbit terms, and none is a barrier. Against measurements, r²SCAN+rVV10 overbound atoms on metals by a mean 12% of their bonds (28% for halogens), where RPBE erred by 5%, and its shifts of levels were off by 38%. Both missed our marks. A rebuilt layer's shift of levels depends on the structure that its search ended in, which all the methods share. In 76 such layers a second search moved it by a mean 22% (0.24 eV) in r²SCAN+rVV10, and by up to 2 eV, with a change of sign. It moved 78 plain overlayers' shifts by a mean 4%, and seven of those by 0.05 to 0.5 eV."}], "members": [{"member": "1.1 per nm², or 1/12 for each (1×1) cell of the unreconstructed face", "r²SCAN+rVV10": 0.28, "RPBE": 0.27, "rev-vdW-DF2": 0.27}, {"member": "3.4 per nm², or 1/4 for each (1×1) cell of the unreconstructed face", "r²SCAN+rVV10": 0.94, "RPBE": 0.9, "rev-vdW-DF2": 0.89}, {"member": "4.6 per nm², or 1/3 for each (1×1) cell of the unreconstructed face", "r²SCAN+rVV10": 1.27, "RPBE": 1.22, "rev-vdW-DF2": 1.2}, {"member": "6.9 per nm², or 1/2 for each (1×1) cell of the unreconstructed face", "r²SCAN+rVV10": 1.56, "RPBE": 1.5, "rev-vdW-DF2": 1.45}, {"member": "10.3 per nm², or 3/4 for each (1×1) cell of the unreconstructed face", "r²SCAN+rVV10": 1.51, "RPBE": 1.46, "rev-vdW-DF2": 1.41}, {"member": "13.7 per nm², or 1 for each (1×1) cell of the unreconstructed face", "r²SCAN+rVV10": 1.98, "RPBE": 1.93, "rev-vdW-DF2": 1.87}, {"member": "20.6 per nm², or 3/2 for each (1×1) cell of the unreconstructed face", "r²SCAN+rVV10": 2.28, "RPBE": 2.27, "rev-vdW-DF2": 2.2}, {"member": "27.5 per nm², or 2 for each (1×1) cell of the unreconstructed face", "r²SCAN+rVV10": 2.24, "RPBE": 2.26, "rev-vdW-DF2": 2.2}], "agreement": {"margin": 0.03, "all methods": {"on_each_member's_sign": {"agree": 8, "disagree": 0}, "on_each_pair's_order": {"agree": 27, "disagree": 0, "too_close_to_tell": 1}}, "RPBE against r²SCAN+rVV10": {"on_each_member's_sign": {"agree": 8, "disagree": 0}, "on_each_pair's_order": {"agree": 27, "disagree": 0, "too_close_to_tell": 1}, "mean_difference": -0.0313, "mean_absolute_difference_as_percent_of_the_mean_size": 2.4, "mean_absolute_difference_in_changes_between_members_as_percent_of_their_mean_size": 3.9}, "rev-vdW-DF2 against r²SCAN+rVV10": {"on_each_member's_sign": {"agree": 8, "disagree": 0}, "on_each_pair's_order": {"agree": 27, "disagree": 0, "too_close_to_tell": 1}, "mean_difference": -0.0712, "mean_absolute_difference_as_percent_of_the_mean_size": 4.7, "mean_absolute_difference_in_changes_between_members_as_percent_of_their_mean_size": 5.3}}}, {"quantity": "the energy to take off Au(g), in eV", "methods_and_checks": ["r²SCAN+rVV10. Each value is one local removal from the lowest structure that a search found, with ligands from within 5 Å. What stays behind was only relaxed, so a value is an upper bound, and can jump by several eV between members with the atom that was within reach and how well its hole heals. All the methods share those structures, so their agreement doesn't make such a jump a trend in etching. None has been checked against a measurement. RPBE and rev-vdW-DF2 are single points on the r²SCAN+rVV10 structures and lattice, and of those only rev-vdW-DF2 has dispersion. The cell keeps the untreated lattice, so a modified layer can be strained. Energies have no zero-point, thermal or spin–orbit terms, and none is a barrier."], "members": [{"member": "1.1 per nm², or 1/12 for each (1×1) cell of the unreconstructed face", "note": "Bonds cut: 7 Au–Au and 1 Au–F.", "r²SCAN+rVV10": 4.37, "RPBE": 2.71, "rev-vdW-DF2": 3.82}, {"member": "3.4 per nm², or 1/4 for each (1×1) cell of the unreconstructed face", "note": "Bonds cut: 8 Au–Au and 1 Au–F.", "r²SCAN+rVV10": 4.2, "RPBE": 2.49, "rev-vdW-DF2": 3.64}, {"member": "4.6 per nm², or 1/3 for each (1×1) cell of the unreconstructed face", "note": "Bonds cut: 7 Au–Au and 1 Au–F.", "r²SCAN+rVV10": 4.18, "RPBE": 2.44, "rev-vdW-DF2": 3.62}, {"member": "6.9 per nm², or 1/2 for each (1×1) cell of the unreconstructed face", "note": "Bonds cut: 7 Au–Au and 1 Au–F.", "r²SCAN+rVV10": 4.09, "RPBE": 2.45, "rev-vdW-DF2": 3.56}], "agreement": {"margin": 0.03, "all methods": {"on_each_member's_sign": {"agree": 4, "disagree": 0}, "on_each_pair's_order": {"agree": 4, "disagree": 0, "too_close_to_tell": 2}}, "RPBE against r²SCAN+rVV10": {"on_each_member's_sign": {"agree": 4, "disagree": 0}, "on_each_pair's_order": {"agree": 4, "disagree": 0, "too_close_to_tell": 2}, "mean_difference": -1.69, "mean_absolute_difference_as_percent_of_the_mean_size": 40.1, "mean_absolute_difference_in_changes_between_members_as_percent_of_their_mean_size": 40.7}, "rev-vdW-DF2 against r²SCAN+rVV10": {"on_each_member's_sign": {"agree": 4, "disagree": 0}, "on_each_pair's_order": {"agree": 5, "disagree": 0, "too_close_to_tell": 1}, "mean_difference": -0.55, "mean_absolute_difference_as_percent_of_the_mean_size": 13.1, "mean_absolute_difference_in_changes_between_members_as_percent_of_their_mean_size": 11.6}}}, {"quantity": "the energy to take off AuF(g), in eV", "methods_and_checks": ["r²SCAN+rVV10. Each value is one local removal from the lowest structure that a search found, with ligands from within 5 Å. What stays behind was only relaxed, so a value is an upper bound, and can jump by several eV between members with the atom that was within reach and how well its hole heals. All the methods share those structures, so their agreement doesn't make such a jump a trend in etching. None has been checked against a measurement. RPBE and rev-vdW-DF2 are single points on the r²SCAN+rVV10 structures and lattice, and of those only rev-vdW-DF2 has dispersion. The cell keeps the untreated lattice, so a modified layer can be strained. Energies have no zero-point, thermal or spin–orbit terms, and none is a barrier."], "members": [{"member": "1.1 per nm², or 1/12 for each (1×1) cell of the unreconstructed face", "note": "Bonds cut: 9 Au–Au and 3 Au–F. It had none of its 1 ligand, and took 1 from other atoms.", "r²SCAN+rVV10": 4.34, "RPBE": 2.34, "rev-vdW-DF2": 3.64}, {"member": "3.4 per nm², or 1/4 for each (1×1) cell of the unreconstructed face", "note": "Bonds cut: 8 Au–Au and 2 Au–F. It had 1 of its 1 ligand already.", "r²SCAN+rVV10": 4.06, "RPBE": 1.95, "rev-vdW-DF2": 3.34}, {"member": "4.6 per nm², or 1/3 for each (1×1) cell of the unreconstructed face", "note": "Bonds cut: 7 Au–Au and 2 Au–F. It had 1 of its 1 ligand already. With the rest in its lowest known form it would be 3.77 eV in r²SCAN+rVV10.", "r²SCAN+rVV10": 3.94, "RPBE": 1.8, "rev-vdW-DF2": 3.21}, {"member": "6.9 per nm², or 1/2 for each (1×1) cell of the unreconstructed face", "note": "Bonds cut: 2 Au–Au and 2 Au–F. It had 1 of its 1 ligand already.", "r²SCAN+rVV10": 3.34, "RPBE": 2.07, "rev-vdW-DF2": 2.93}, {"member": "10.3 per nm², or 3/4 for each (1×1) cell of the unreconstructed face", "note": "Bonds cut: 1 Au–Au and 2 Au–F. It had 1 of its 1 ligand already.", "r²SCAN+rVV10": 3.2, "RPBE": 1.74, "rev-vdW-DF2": 2.71}, {"member": "13.7 per nm², or 1 for each (1×1) cell of the unreconstructed face", "note": "Bonds cut: 2 Au–Au and 2 Au–F. It had 1 of its 1 ligand already.", "r²SCAN+rVV10": 3.4, "RPBE": 1.67, "rev-vdW-DF2": 2.83}, {"member": "20.6 per nm², or 3/2 for each (1×1) cell of the unreconstructed face", "note": "Bonds cut: 3 Au–F. It had 1 of its 1 ligand already.", "r²SCAN+rVV10": 3.23, "RPBE": 2.36, "rev-vdW-DF2": 2.88}, {"member": "27.5 per nm², or 2 for each (1×1) cell of the unreconstructed face", "note": "Bonds cut: 3 Au–F. It had 1 of its 1 ligand already.", "r²SCAN+rVV10": 3.62, "RPBE": 1.97, "rev-vdW-DF2": 3.1}], "agreement": {"margin": 0.03, "all methods": {"on_each_member's_sign": {"agree": 8, "disagree": 0}, "on_each_pair's_order": {"agree": 14, "disagree": 11, "too_close_to_tell": 3}}, "RPBE against r²SCAN+rVV10": {"on_each_member's_sign": {"agree": 8, "disagree": 0}, "on_each_pair's_order": {"agree": 14, "disagree": 11, "too_close_to_tell": 3}, "mean_difference": -1.65, "mean_absolute_difference_as_percent_of_the_mean_size": 45.4, "mean_absolute_difference_in_changes_between_members_as_percent_of_their_mean_size": 104.5}, "rev-vdW-DF2 against r²SCAN+rVV10": {"on_each_member's_sign": {"agree": 8, "disagree": 0}, "on_each_pair's_order": {"agree": 25, "disagree": 2, "too_close_to_tell": 1}, "mean_difference": -0.561, "mean_absolute_difference_as_percent_of_the_mean_size": 15.4, "mean_absolute_difference_in_changes_between_members_as_percent_of_their_mean_size": 34.6}}}, {"quantity": "the energy to take off AuF₃(g), in eV", "methods_and_checks": ["r²SCAN+rVV10. Each value is one local removal from the lowest structure that a search found, with ligands from within 5 Å. What stays behind was only relaxed, so a value is an upper bound, and can jump by several eV between members with the atom that was within reach and how well its hole heals. All the methods share those structures, so their agreement doesn't make such a jump a trend in etching. None has been checked against a measurement. RPBE and rev-vdW-DF2 are single points on the r²SCAN+rVV10 structures and lattice, and of those only rev-vdW-DF2 has dispersion. The cell keeps the untreated lattice, so a modified layer can be strained. Energies have no zero-point, thermal or spin–orbit terms, and none is a barrier."], "members": [{"member": "3.4 per nm², or 1/4 for each (1×1) cell of the unreconstructed face", "note": "Bonds cut: 7 Au–Au and 8 Au–F. It had 1 of its 3 ligands, and took 2 from other atoms.", "r²SCAN+rVV10": 4.62, "RPBE": 1.93, "rev-vdW-DF2": 3.68}, {"member": "4.6 per nm², or 1/3 for each (1×1) cell of the unreconstructed face", "note": "Bonds cut: 7 Au–Au and 8 Au–F. It had 1 of its 3 ligands, and took 2 from other atoms. With the rest in its lowest known form it would be 4.22 eV in r²SCAN+rVV10.", "r²SCAN+rVV10": 4.47, "RPBE": 1.75, "rev-vdW-DF2": 3.54}, {"member": "6.9 per nm², or 1/2 for each (1×1) cell of the unreconstructed face", "note": "Bonds cut: 2 Au–Au and 4 Au–F. It had 2 of its 3 ligands, and took 1 from other atoms.", "r²SCAN+rVV10": 3.53, "RPBE": 1.67, "rev-vdW-DF2": 2.94}, {"member": "10.3 per nm², or 3/4 for each (1×1) cell of the unreconstructed face", "note": "Bonds cut: 1 Au–Au and 5 Au–F. It had 2 of its 3 ligands, but by the net change it left 1 of those behind, and took 2 from other atoms.", "r²SCAN+rVV10": 3.4, "RPBE": 1.37, "rev-vdW-DF2": 2.72}, {"member": "13.7 per nm², or 1 for each (1×1) cell of the unreconstructed face", "note": "Bonds cut: 1 Au–Au and 1 Au–F. It had 3 of its 3 ligands already.", "r²SCAN+rVV10": 3.17, "RPBE": 1.25, "rev-vdW-DF2": 2.58}, {"member": "20.6 per nm², or 3/2 for each (1×1) cell of the unreconstructed face", "note": "Bonds cut: 3 Au–F. It had 3 of its 3 ligands already.", "r²SCAN+rVV10": 2.9, "RPBE": 1.48, "rev-vdW-DF2": 2.43}, {"member": "27.5 per nm², or 2 for each (1×1) cell of the unreconstructed face", "note": "Bonds cut: 4 Au–F. It had 3 of its 3 ligands, but by the net change it left 1 of those behind, and took 1 from other atoms.", "r²SCAN+rVV10": 2.96, "RPBE": 1.01, "rev-vdW-DF2": 2.4}], "agreement": {"margin": 0.03, "all methods": {"on_each_member's_sign": {"agree": 7, "disagree": 0}, "on_each_pair's_order": {"agree": 18, "disagree": 3}}, "RPBE against r²SCAN+rVV10": {"on_each_member's_sign": {"agree": 7, "disagree": 0}, "on_each_pair's_order": {"agree": 18, "disagree": 3}, "mean_difference": -2.08, "mean_absolute_difference_as_percent_of_the_mean_size": 58.2, "mean_absolute_difference_in_changes_between_members_as_percent_of_their_mean_size": 66.4}, "rev-vdW-DF2 against r²SCAN+rVV10": {"on_each_member's_sign": {"agree": 7, "disagree": 0}, "on_each_pair's_order": {"agree": 20, "disagree": 0, "too_close_to_tell": 1}, "mean_difference": -0.68, "mean_absolute_difference_as_percent_of_the_mean_size": 19.0, "mean_absolute_difference_in_changes_between_members_as_percent_of_their_mean_size": 26.2}}}]}